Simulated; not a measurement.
{"property": "hyperfine couplings of a paramagnetic defect, as ESR and ENDOR would see them", "host": "3C-SiC", "formula": "SiC", "defect": "C on a site of Si next to C on a site of Si", "symbol": "C_Si–C_Si", "charge": 1, "spin_S": "1/2", "method": "Every coupling is calculated by DFT, and not measured, in the plane-wave PAW program VASP 6.6.1 (a patched build), with the tensors as in Szász, Hornos, Marsman and Gali (Phys. Rev. B 88, 075202). Each is under its method's name: the screened hybrid HSE06; DD-PBE0, an unscreened hybrid with a share of 1/ε∞ = 0.153 of exact exchange (with ε∞ from r²SCAN in our DFT code); the meta-GGA r²SCAN; or the GGA PBEsol. With less exact exchange a trapped carrier tends to spread further. The cell has 216 sites, on r²SCAN's lattice from our DFT code, with the Γ point alone, a cutoff of 400 eV and the PAW files C and Si_GW. The starting structure and the spin came from an earlier search over sites, shapes and spins, in r²SCAN and HSE06 in our DFT code. HSE06 relaxed it at that spin, aiming at forces under 0.05 eV/Å. Each method was then made self-consistent at that one structure and spin, from HSE06's orbitals. The contact term includes VASP's perturbative term for the core's polarisation at C, which VASP finds with a GGA's potential in every method. It leaves out the frozen core's polarisation at Si. The calculation is scalar-relativistic, with no spin–orbit coupling, and so has no g shift and no orbital term. It has no vibrations either. Nuclear spins, moments and abundances are from EasySpin's table, after Stone (IAEA INDC(NDS)-0658 and 0650).", "lab_check": "For nuclei other than transition-metal guests' own, the method passed its check against 73 measured couplings of 45 centres: HSE06's median error in a coupling's size was 7%, with 65 within 30%. DD-PBE0's was 7%, r²SCAN's 10% and PBEsol's 19%. HSE06's median error in 16 measured quadrupole couplings' sizes was 8%, and 58 of 71 centres had the point group of their source's model. Signs weren't checked, and many of the measured values were read from abstracts or from others' tables. Another 8 measured centres have no finished calculation.", "known_error": "In tests in HSE06 on a few centres, the largest coupling of the atom with the most spin changed by up to 7% in a cell twice as large (5 centres, in SiC, AlN, Si₃N₄ and HfO₂), by up to 3% with a higher cutoff and finer grids (9 centres), and by under 1% when relaxed further (10). In the first two of those tests, weaker couplings changed by up to 11% and 6%. All of those were at the Γ point. For five more centres in smaller cells of InGaZnO₄, In₂O₃ and ZnO, three of them at a mean-value point, the higher cutoff and finer grids changed none by over 4%. In narrower gaps the spin reaches further, and the errors are larger: for Se⁺ in Si, in PBEsol, 512 sites on a mesh changed the nearest Si's coupling by about 20%, and a weaker one by over a factor of two. Each PAW file was tested on a few small radicals or free ions, against all-electron X2C in PySCF in the same functional, with the coupling's operator by our own code. Each isotope below has VASP's error in a for the worst test with s-like spin, and for the worst with pure p or d spin, whose a comes from polarisation alone, where there was such a test. Those errors are percentages of the all-electron HSE06 value, and a positive one lies on the side away from zero. With p or d spin, much of r²SCAN's and PBEsol's difference from HSE06 in a is this error in the core's treatment, so b and the atoms' spins compare the functionals more fairly. The field gradients weren't tested in that way. Quadrupole couplings of B, Zn, Ga, Ge and In may be somewhat off. Searching 61 defects again, with three times the random moves, found a lower state at 7 of their 183 stable charges (4%).", "definitions": "Couplings are for H = S·A·I, with the state's whole spin S, and include the sign of the isotope's magnetic moment. The isotropic part a is the contact term. The axial part b is half of the dipolar principal value of largest size, so an axial tensor has a + 2b along its axis and a − b across it. At g = 2, 28.0 MHz splits a line by 1 mT. Vzz is the electric field gradient's principal value of largest size, and η is |Vxx − Vyy|/|Vzz|. In the methods other than HSE06, b and Vzz are from the principal values whose axes lie nearest to HSE06's. An atom's spin is the net spin, in electrons, of all the space that is nearer to it than to any other atom, so a vacancy's is shared among its neighbours. The parts by angular momentum are those within its PAW sphere, which misses much of a diffuse orbital and can take in some of a neighbour's. Places are in Å from the defect's middle. They and the axes are in the Cartesian frame of the primitive cell below. A small v is a vacancy.", "notes": ["No mesh was run in this host to show the one k-point's error. In most centres in 4H-SiC a mesh moves some shell's coupling by over a tenth in PBEsol, so some here are probably as rough."], "structure_in_HSE06": {"in_words": "One C lies on a 4-fold site of Si, with 4 C at 1.57 to 1.67 Å. One C lies 0.46 Å from a 4-fold site of Si, with 3 C at 1.52 to 1.53 Å. Those two atoms are 3.52 Å apart.", "atoms_as_element_x_y_z_spin": ["C 0.14 1.24 1.24 -0.01", "C -0.14 -1.24 -1.24 0.00", "C 1.01 -1.95 -1.95 0.02", "C -0.84 -1.94 -0.08 0.02", "C -0.84 -0.08 -1.94 0.02", "C 1.19 0.42 0.42 0.68", "C -0.83 0.25 2.16 0.01", "C -0.83 2.17 0.25 0.01", "C 1.10 2.21 2.21 0.05"]}, "spin_on_all_atoms_by_element": {"HSE06": {"C": 0.94, "Si": 0.06}, "DD-PBE0": {"C": 0.94, "Si": 0.07}, "r²SCAN": {"C": 0.95, "Si": 0.05}, "PBEsol": {"C": 0.92, "Si": 0.08}}, "isotopes": {"¹³C": {"I": "1/2", "γ/2π_MHz/T": 10.708, "natural_abundance_percent": 1.07, "tests_on_radicals": {"with s-like spin": {"all_electron_a_in_HSE06_MHz": 288, "VASP's_error_percent": {"HSE06": 1, "r²SCAN": 9, "PBEsol": 5}}, "with pure p spin": {"all_electron_a_in_HSE06_MHz": 83.2, "VASP's_error_percent": {"HSE06": 5, "r²SCAN": 40, "PBEsol": 19}}, "VASP's_error_in_b_in_HSE06_percent": 3}}, "²⁹Si": {"I": "1/2", "γ/2π_MHz/T": -8.465, "natural_abundance_percent": 4.6832, "tests_on_radicals": {"with s-like spin": {"all_electron_a_in_HSE06_MHz": -416, "VASP's_error_percent": {"HSE06": 1, "r²SCAN": -5, "PBEsol": 2}}, "with pure p spin": {"all_electron_a_in_HSE06_MHz": -145, "VASP's_error_percent": {"HSE06": 3, "r²SCAN": -15, "PBEsol": 8}}, "VASP's_error_in_b_in_HSE06_percent": -1}}}, "about_the_shells": "No symmetry was imposed on the runs. The approximate point group has those of the crystal's operations that keep the nearby atoms within 0.07 Å (0.2 Å in a flexible network, if its bonds match), and the main spins and their couplings within 15%, in HSE06 or on a mesh if one was run. Spins and tensors are averaged over it, since the supercell and its k-point often have less symmetry than the defect. Where they split like nuclei by more than that, the group found is too low. A shell is the nuclei of one element that lie about as far from the defect's middle and whose principal values match within about 5% of the largest, by symmetry or by chance. Its values are their mean, and its place, neighbours and axis are those of one of them. Only the defect's own atoms, those with the most spin and the most strongly coupled are given, and none that lies nearly as close to the defect's image in the next cell. The values are for one frozen structure, whose spin can be gathered on fewer atoms than ESR finds. A real centre that hops or tunnels between like distortions shows their average, and one on another of the host's sites may differ.", "approximate_point_group": "Cs", "shells": [{"nucleus": "¹³C", "count": 1, "role": "the defect's own", "place_Å": "0.14 1.24 1.24", "from_the_nearest_atom_with_the_most_spin_Å": 1.57, "neighbours": "4 C at 1.57 to 1.67 Å", "spin_on_each_atom": {"HSE06": -0.009, "DD-PBE0": -0.006, "r²SCAN": -0.012, "PBEsol": 0.001}, "spin_in_its_sphere_in_HSE06": {"s": -0.004, "p": -0.015}, "isotropic_a_MHz": {"DD-PBE0": -22.0, "r²SCAN": -22.5}, "core's_part_of_a_in_HSE06_MHz": 2.8, "axial_b_MHz": {"HSE06": 0.68, "DD-PBE0": 0.72, "r²SCAN": 0.65, "PBEsol": 0.86}, "principal_values_in_HSE06_MHz": [-25.8, -24.9, -23.3], "axis_of_b_in_HSE06": "-0.45 0.63 0.63"}, {"nucleus": "¹³C", "count": 1, "role": "the defect's own", "place_Å": "-0.14 -1.24 -1.24", "from_the_nearest_atom_with_the_most_spin_Å": 2.69, "neighbours": "3 C at 1.52 to 1.53 Å", "spin_on_each_atom": {"HSE06": -0.002, "DD-PBE0": -0.001, "r²SCAN": -0.016, "PBEsol": 0.006}, "spin_in_its_sphere_in_HSE06": {"p": -0.014}, "isotropic_a_MHz": {"DD-PBE0": 7.82, "r²SCAN": 2.67}, "core's_part_of_a_in_HSE06_MHz": 3.5, "axial_b_MHz": {"HSE06": -1.59, "DD-PBE0": -1.45, "r²SCAN": -3.04, "PBEsol": -0.68}, "principal_values_in_HSE06_MHz": [8.87, 8.84, 4.08], "axis_of_b_in_HSE06": "0.54 0.60 0.60"}, {"nucleus": "¹³C", "count": 1, "role": "the one with the most spin in HSE06", "place_Å": "1.19 0.42 0.42", "neighbours": "1 C at 1.57 Å and 2 Si at 1.90 Å", "spin_on_each_atom": {"HSE06": 0.678, "DD-PBE0": 0.654, "r²SCAN": 0.673, "PBEsol": 0.575}, "spin_in_its_sphere_in_HSE06": {"s": 0.026, "p": 0.347}, "isotropic_a_MHz": {"DD-PBE0": 90.4, "r²SCAN": 157}, "core's_part_of_a_in_HSE06_MHz": -72.1, "axial_b_MHz": {"HSE06": 61.8, "DD-PBE0": 60.4, "r²SCAN": 63.4, "PBEsol": 52.9}, "principal_values_in_HSE06_MHz": [224, 39.2, 37.5], "axis_of_b_in_HSE06": "0.64 0.55 0.55"}, {"nucleus": "¹³C", "count": 1, "place_Å": "1.10 2.21 2.21", "from_the_nearest_atom_with_the_most_spin_Å": 2.53, "neighbours": "1 C at 1.67 Å and 3 Si at 1.92 to 1.93 Å", "spin_on_each_atom": {"HSE06": 0.053, "DD-PBE0": 0.053, "r²SCAN": 0.055, "PBEsol": 0.055}, "spin_in_its_sphere_in_HSE06": {"s": 0.007, "p": 0.029}, "isotropic_a_MHz": {"DD-PBE0": 44.8, "r²SCAN": 51.2}, "core's_part_of_a_in_HSE06_MHz": -4.88, "axial_b_MHz": {"HSE06": 5.55, "DD-PBE0": 5.64, "r²SCAN": 5.79, "PBEsol": 5.75}, "principal_values_in_HSE06_MHz": [57.6, 41.0, 40.9], "axis_of_b_in_HSE06": "0.28 0.68 0.68"}, {"nucleus": "²⁹Si", "count": 2, "place_Å": "2.26 1.25 -0.92", "from_the_nearest_atom_with_the_most_spin_Å": 1.9, "neighbours": "4 C at 1.87 to 1.90 Å", "spin_on_each_atom": {"HSE06": 0.008, "DD-PBE0": 0.009, "r²SCAN": 0.004, "PBEsol": 0.012}, "spin_in_its_sphere_in_HSE06": {"s": -0.004, "p": -0.008, "d": 0.01}, "isotropic_a_MHz": {"DD-PBE0": 29.0, "r²SCAN": 32.2}, "axial_b_MHz": {"HSE06": 0.91, "DD-PBE0": 0.75, "r²SCAN": 0.84, "PBEsol": 0.38}, "principal_values_in_HSE06_MHz": [33.7, 31.0, 30.9], "axis_of_b_in_HSE06": "0.76 0.65 0.05"}, {"nucleus": "¹³C", "count": 2, "place_Å": "3.40 0.13 2.31", "from_the_nearest_atom_with_the_most_spin_Å": 2.93, "neighbours": "4 Si at 1.88 to 1.89 Å", "spin_on_each_atom": {"HSE06": 0.036, "DD-PBE0": 0.037, "r²SCAN": 0.037, "PBEsol": 0.041}, "spin_in_its_sphere_in_HSE06": {"s": 0.003, "p": 0.02}, "isotropic_a_MHz": {"DD-PBE0": 13.5, "r²SCAN": 16.4}, "core's_part_of_a_in_HSE06_MHz": -3.94, "axial_b_MHz": {"HSE06": 3.95, "DD-PBE0": 4.08, "r²SCAN": 4.21, "PBEsol": 4.39}, "principal_values_in_HSE06_MHz": [22.4, 10.7, 10.4], "axis_of_b_in_HSE06": "0.68 0.29 0.68"}, {"nucleus": "²⁹Si", "count": 1, "place_Å": "0.10 3.37 3.36", "from_the_nearest_atom_with_the_most_spin_Å": 4.3, "neighbours": "4 C at 1.88 to 1.92 Å", "spin_on_each_atom": {"HSE06": 0.011, "DD-PBE0": 0.011, "r²SCAN": 0.011, "PBEsol": 0.011}, "spin_in_its_sphere_in_HSE06": {"s": 0.002, "p": 0.005, "d": 0.001}, "isotropic_a_MHz": {"DD-PBE0": -12.9, "r²SCAN": -14.1}, "axial_b_MHz": {"HSE06": -2.03, "DD-PBE0": -2.06, "r²SCAN": -2.09, "PBEsol": -2.08}, "principal_values_in_HSE06_MHz": [-17.1, -10.9], "axis_of_b_in_HSE06": "0.64 -0.54 -0.54"}, {"nucleus": "¹³C", "count": 2, "place_Å": "-0.84 -1.94 -0.08", "from_the_nearest_atom_with_the_most_spin_Å": 3.15, "neighbours": "1 C at 1.53 Å and 3 Si at 1.96 to 1.97 Å", "spin_on_each_atom": {"HSE06": 0.025, "DD-PBE0": 0.025, "r²SCAN": 0.026, "PBEsol": 0.026}, "spin_in_its_sphere_in_HSE06": {"s": 0.001, "p": 0.014}, "isotropic_a_MHz": {"DD-PBE0": 6.36, "r²SCAN": 8.79}, "core's_part_of_a_in_HSE06_MHz": -2.78, "axial_b_MHz": {"HSE06": 2.81, "DD-PBE0": 2.85, "r²SCAN": 3.02, "PBEsol": 2.86}, "principal_values_in_HSE06_MHz": [12.4, 4.05, 3.82], "axis_of_b_in_HSE06": "0.63 0.66 0.41"}], "agreement_between_methods": {"about": "Each is against HSE06. The overlap is 1 − Σ|s − s′|/Σ(|s| + |s′|) over all atoms, and is 1 where their spins are the same. The counts and the mean are over the shells above that have a principal value of 5 MHz or more in HSE06, and the mean is of the changes' sizes, in the principal value whose axis lies nearest to that of HSE06's largest.", "DD-PBE0": {"overlap_of_the_atoms'_spins": 0.98, "shells_with_the_same_sign_of_a": "8 of 8", "same_strongest_shell": true, "mean_change_in_the_largest_principal_value_percent": 5}, "r²SCAN": {"overlap_of_the_atoms'_spins": 0.97, "shells_with_the_same_sign_of_a": "8 of 8", "same_strongest_shell": true, "mean_change_in_the_largest_principal_value_percent": 15}, "PBEsol": {"overlap_of_the_atoms'_spins": 0.9, "shells_with_the_same_sign_of_a": "8 of 8", "same_strongest_shell": true, "mean_change_in_the_largest_principal_value_percent": 15}}, "host_crystal": {"space_group": "F-43m", "primitive_cell_Å": ["2.1783 -2.1783 0.0000", "-2.1783 0.0000 -2.1783", "2.1783 2.1783 0.0000"], "supercell_matrix": [[-3, 0, 3], [-3, 0, -3], [-3, -6, -3]]}, "run_times": ["a rough start in PBEsol or PBEsol+U, an HSE06 relaxation, and the couplings in HSE06 and then in the three other methods, in VASP (216 atoms): 3,865 s on 16 vCPUs (AMD EPYC)."]}